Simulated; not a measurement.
{"formula": "CaMnPH", "space_group": "P4/nmm", "property": "altermagnetism and spin splitting", "method": {"name": "r²SCAN", "program": "dft", "known_error": "Its classing of a given order agreed with a second analysis for all 137 antiferromagnets in our tests, so it is as sure as the calculated order and structure."}, "notes": ["These values belong to the calculated collinear order, which may well not be the real one, and another order would have others.", "In the calculated order, spins are opposed in all of the Mn–Mn pairs at 2.76 Å and in none at 3.91 Å. The real crystal's pattern can be another.", "The remaining notes are on the crystal's structure and ground state.", "r²SCAN can choose the wrong magnetic order, or give one to a crystal that really has none."], "caution": "The crystal's structure or ground state is in some doubt; see the notes after the results.", "structure": {"origin_choice": 2, "cell": {"a": 3.91, "c": 8.259}, "sites": [["Ca", "2c", 0.25, 0.25, 0.3529], ["Mn", "2a", 0.75, 0.25, 0], ["P", "2c", 0.25, 0.25, 0.8276], ["H", "2b", 0.75, 0.25, 0.5]], "relaxed_in": "r²SCAN", "starting_structure": "a calculated one, made by putting other elements into a structure from the Materials Project or the Crystallography Open Database and relaxing it with the learned potential PET-OMat"}, "values": {"is_altermagnet": false, "largest_spin_moment_within_a_sphere_μB": 3.58}, "ground_state": {"method": "r²SCAN", "program": "dft", "energy_above_hull_meV_per_atom": 0, "magnetic_order": "antiferromagnetic"}, "notes_on_the_results": {"notes": ["It isn't an altermagnet, since an inversion takes one spin's atoms to the other's, which makes the two spins' bands the same at every k-point. None of the orders that were searched is one.", "The remaining notes are on the crystal's structure and ground state.", "Without a U, the gap in r²SCAN of a compound with moments on an open d shell can be several times too narrow."]}}